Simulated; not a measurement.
{"formula": "KAcTiS4", "space_group": "P2_1/m", "property": "spin–orbit splittings at the band edges", "method": {"name": "r²SCAN with spin–orbit coupling", "program": "dft", "known_error": "In our tests on 11 semiconductors with no atom heavier than tellurium, r²SCAN's split-off energies were typically 5% under the measured ones (in Carrier and Wei, arXiv:cond-mat/0403409), while its gaps are usually too narrow, and its spin splittings have had only one test against measurement (Sakano et al., arXiv:1205.3005)."}, "notes": ["The bands, and so the gap, were made self-consistent with spin–orbit coupling, with no atom moved.", "The crystal has an inversion, which with time reversal keeps every level twofold, so no band's spins are split.", "Coordinates of k are in the reciprocal axes of the conventional cell.", "The remaining notes are on the crystal's structure and ground state.", "The gap in r²SCAN+rVV10 is typically 20 to 30% too narrow, by our tests."], "values": {"r²SCAN_gap_without_the_coupling_eV": 2.51, "r²SCAN_gap_with_the_coupling_eV": 2.51, "valence_top_at": "near k = (0.35, 0, 0.29)", "conduction_bottom_at": "Γ", "valence_spin_splitting_meV": 0, "valence_spin_splitting_coefficient_α_eV_Å": 0, "conduction_spin_splitting_meV": 0, "conduction_spin_splitting_coefficient_α_eV_Å": 0}, "structure": {"cell": {"a": 6.984, "b": 6.686, "c": 8.688, "beta": 107.73}, "sites": [["K", "2e", 0.216, 0.25, 0.4313], ["Ac", "2e", 0.267, 0.25, 0.9442], ["Ti", "2e", 0.7115, 0.25, 0.8018], ["S", "2e", 0.8973, 0.25, 0.0648], ["S", "2e", 0.9141, 0.25, 0.6458], ["S", "4f", 0.5041, 0.0075, 0.235]], "relaxed_in": "r²SCAN+rVV10", "starting_structure": "a calculated one from the Alexandria database"}, "ground_state": {"method": "r²SCAN+rVV10", "program": "dft", "energy_above_hull_meV_per_atom": 12, "magnetic_order": "none"}, "notes_on_the_results": {"notes": ["Without the coupling, neither edge is a threefold level that lies clear of the other bands, so no split-off energy is given."]}, "run_times": {"this_property": ["r²SCAN single point, 2 runs (14 atoms): 22 s (24 k-points) and 57 s (96 k-points) on 4 vCPUs (Intel Xeon).", "r²SCAN single point with band energies (14 atoms, 24 k-points, bands at 76 k-points): 25 s on 16 vCPUs (Intel Xeon).", "r²SCAN single point with band energies, 2 runs (14 atoms, 24 k-points): 39 s (bands at 11 k-points) and 55 s (bands at 34 k-points) on 4 vCPUs (Intel Xeon).", "r²SCAN+SOC single point with band energies (14 atoms, 24 k-points, with a search for the band edges over many further k-points): 11 min on 16 vCPUs (Intel Xeon).", "Together these used 3.4 vCPU-hours."]}}